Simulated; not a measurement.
{"formula": "NiMnO3", "space_group": "R-3", "property": "orbital make-up of the electronic states", "method": {"name": "r²SCAN+U (U = 2.4 eV on Ni and 1.7 eV on Mn), with Löwdin's projections of the states", "program": "our DFT code", "known_error": "In our tests on eleven compounds of Cr to Ni, VASP's U, which acts on other orbitals than our DFT code's, gave the d states 1 to 9 points more of the valence edge, in one made the lowest empty state another band's, and moved the d states' centre up by up to 0.4 eV and the anion's p down by up to 0.6 in the five where those were compared, while another choice of orbitals often changes a share by 10 to 60% of itself."}, "notes": ["Our DFT code projects the states on free atoms' orbitals, made orthogonal by Löwdin's method, and our own script averages over energy, so counts and shares are approximate.", "A shell's centre is the mean energy of the middle 80% of its filled states, over all its element's atoms, and its marks are the means around their 10% and 90% points. Its count includes its share of the bonds, so a formally empty shell has one too.", "What a shell has below the lowest energy that is counted, as in the 2s bands of N, O and F, is left out, so its count can be short.", "Energies are from the valence-band top, and states are counted down to −12 eV. A shell may have gaps between its marks, so its centre is a mean and needn't be a level. Weight in a distant band can pull a mark far out, and the centre too.", "The U lowers the filled states of the shell that it acts on and raises the empty ones, so these figures depend on its size.", "The shares of the highest filled and the lowest empty state are means over any states that are degenerate with them. Those within 0.3 eV can differ, since a flatter band nearby can outweigh that state.", "The rest of the states lies in shells that aren't named, such as most elements' outer s, or in no orbital, as between the atoms. Most metals' empty p shells aren't projected on, so their neighbours' counts and shares take in part of that weight.", "The remaining notes are on the crystal's structure and ground state.", "In our tests on oxides, the gap in r²SCAN with a U missed measured ones by 0.5 eV on average, and was about as often too wide as too narrow.", "r²SCAN+U can choose the wrong magnetic order, or give one to a crystal that really has none."], "structure": {"cell": {"a": 4.908, "c": 13.619}, "sites": [["Ni", "6c", 0, 0, 0.1441], ["Mn", "6c", 0, 0, 0.3433], ["O", "18f", 0.019, 0.3147, 0.2555]], "relaxed_in": "r²SCAN+U (U = 2.4 eV on Ni and 1.7 eV on Mn)", "starting_structure": "a calculated one from the Materials Project"}, "values": {"filled_shells": {"Ni 3d": {"electrons_per_atom": 8.2, "centre_eV": -2.47, "lower_mark_eV": -5.3, "upper_mark_eV": -0.7}, "Mn 3d": {"electrons_per_atom": 4.8, "centre_eV": -3.85, "lower_mark_eV": -6.2, "upper_mark_eV": -1.2}, "O 2p": {"electrons_per_atom": 5.0, "centre_eV": -3.16, "lower_mark_eV": -5.9, "upper_mark_eV": -0.6}}, "shares_within_0.3_eV_of_the_valence_band_top_percent": {"O 2p": 67, "Ni 3d": 25, "Mn 3d": 6, "the rest": 2}, "shares_within_0.3_eV_of_the_conduction_band_bottom_percent": {"Mn 3d": 51, "O 2p": 29, "Ni 3d": 11, "the rest": 9}, "shares_of_the_highest_filled_state_percent": {"O 2p": 74, "Ni 3d": 22, "Mn 3d": 3, "the rest": 2}, "shares_of_the_lowest_empty_state_percent": {"Mn 3d": 53, "O 2p": 25, "Ni 3d": 12, "the rest": 11}, "other_spins_edge_below_the_valence_band_top_eV": 0.08, "other_spins_edge_above_the_conduction_band_bottom_eV": 0.69, "top_and_bottom_have_opposite_spins": true}, "ground_state": {"method": "r²SCAN+U", "program": "our DFT code", "energy_above_hull_meV_per_atom": 0, "magnetic_order": "ferrimagnetic"}, "run_times": {"this_property": ["Our DFT code, r²SCAN+U single point with density of states (10 atoms, 6×6×6 k-mesh, 14×14×14 k-mesh for the density of states, spin-polarised): 42 s on 16 vCPUs (Intel Xeon)."]}}